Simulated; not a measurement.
{"formula": "TaNbSe4", "space_group": "P-6m2", "property": "band gap", "method": {"name": "HSE06, without phonons or spin–orbit coupling", "program": "dft", "known_error": "In our tests HSE06 left no gap in two magnets that are measured to have one of about 1 eV or more."}, "notes": ["The calculation keeps the crystal's symmetry, so it could miss a gap that needs orbitals or charges to order, or atoms to pair.", "Spin–orbit coupling, which is left out, can open a gap in a partly filled 4d or 5d shell.", "An atomic sphere holds only a third to three quarters of a 4d or 5d ion's spin.", "The remaining notes are on the crystal's structure and ground state.", "r²SCAN+rVV10 can give a metal moments that are too large, or that the real one lacks, and can choose the wrong order."], "caution": "Some of these results are doubtful; see the notes after them.", "values": {"band_gap_eV": 0.0, "sizes_of_the_largest_moments_within_atomic_spheres_μB": {"Nb": 0.6, "Ta": 0.42}}, "structure": {"cell": {"a": 3.462, "c": 13.014}, "sites": [["Ta", "1a", 0, 0, 0], ["Nb", "1d", "1/3", "2/3", 0.5], ["Se", "2g", 0, 0, 0.3715], ["Se", "2h", "1/3", "2/3", 0.1278]], "relaxed_in": "r²SCAN+rVV10", "starting_structure": "a calculated one from the Open Quantum Materials Database"}, "ground_state": {"method": "r²SCAN+rVV10", "program": "dft", "energy_above_hull_meV_per_atom": 2, "band_gap_eV": 0.0, "band_gap_with_spin_orbit_eV": 0.0, "magnetic_order": "ferromagnetic", "kind_of_order_is_decided_in_this_method": false}, "notes_on_the_results": {"notes": ["It isn't counted as a half-metal in HSE06: the minority spin has a gap of 0.49 eV, but the Fermi level lies at or beyond its upper edge.", "HSE06's state is the lower of two that were found with the d or f orbitals filled differently, by 1 meV per atom.", "The remaining notes are on the crystal's structure and ground state.", "The magnetic order is undecided, since the lowest states are too close to rank with confidence."]}, "run_times": {"this_property": ["HSE06 single point with band energies (6 atoms, 128 k-points, bands at 4 k-points, spin-polarised): 1.9 min on 16 vCPUs (AMD EPYC).", "PBEsol+U single point, 4 runs (6 atoms, 50 k-points, spin-polarised): 5 to 12 s each on 4 vCPUs (AMD EPYC), summing to 34 s.", "PBEsol+U search for the lowest filling of the orbitals (6 atoms, 50 k-points, spin-polarised, light settings): 21 s on 4 vCPUs (AMD EPYC).", "HSE06 single point with band energies (6 atoms, 128 k-points, bands at 4 k-points, spin-polarised): 64 s on 16 vCPUs (AMD EPYC).", "Together these used 51 vCPU-minutes."]}}